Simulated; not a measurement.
{"formula": "WMo2Te4Se2", "space_group": "P3m1", "property": "effective masses", "method": {"name": "r²SCAN+rVV10 without spin–orbit coupling or phonons, as the bare bands' conductivity masses, averaged over each edge's carriers at 300 K", "program": "The DFT code and BoltzTraP2 26.3.1", "known_error": "In our tests against HSE06 with spin–orbit coupling, r²SCAN's mean masses were 8% off for the electrons of 12 semiconductors and 13% off for the holes of nine, which were mostly too light."}, "notes": ["A carrier's mass is the harmonic mean over directions.", "The distance to the next band is the least at one k-point, among the states within 0.1 eV of the edge.", "Spin–orbit coupling on its heavy atoms can change the masses markedly.", "Values are capped at 50 mₑ. A heavier mass is only rough, and the interpolation's noise can make it far too light.", "The remaining notes are on the crystal's structure and ground state.", "Without spin–orbit coupling, a narrow gap in r²SCAN+rVV10 of a compound of Sb, Te, Hg or Tl can be too wide as well as too narrow."], "values": {"electron_mass_mₑ": 0.46, "electron_masses_by_direction_mₑ": {"in the ab plane": 0.31, "along c": "over 50"}, "electron_density_of_states_mass_mₑ": 1.1, "effective_density_of_conduction_states_at_300_K_per_cm3": 3e+19, "conduction_bottom_at": "H", "distance_to_the_next_conduction_band_eV": 0.68, "hole_mass_mₑ": 1.3, "hole_masses_by_direction_mₑ": {"in the ab plane": 0.87, "along c": "over 50"}, "hole_density_of_states_mass_mₑ": 2.1, "effective_density_of_valence_states_at_300_K_per_cm3": 7.5e+19, "valence_top_at": "H", "distance_to_the_next_valence_band_eV": 0.1}, "structure": {"cell": {"a": 3.451, "c": 21.477}, "sites": [["W", "1a", 0, 0, 0], ["Mo", "1a", 0, 0, 0.348], ["Mo", "1b", "1/3", "2/3", 0.6826], ["Te", "1a", 0, 0, 0.5974], ["Te", "1a", 0, 0, 0.7677], ["Te", "1b", "1/3", "2/3", 0.2629], ["Te", "1b", "1/3", "2/3", 0.4332], ["Se", "1b", "1/3", "2/3", 0.0752], ["Se", "1b", "1/3", "2/3", 0.9248]], "relaxed_in": "r²SCAN+rVV10", "starting_structure": "a calculated one from the Alexandria database"}, "ground_state": {"method": "r²SCAN+rVV10", "program": "dft", "energy_above_hull_meV_per_atom": 42, "magnetic_order": "none"}, "notes_on_the_results": {"notes": ["Electrons, whose edge lies at H: 0.31 mₑ in the ab plane and over 100000 along c, with a harmonic mean of 0.46. Their density-of-states mass, with all bands and valleys, is 1.12 mₑ. At the edge's own wavevector, the next band lies 0.77 eV higher. Among the states within 0.1 eV of the edge, that vertical distance falls to about 0.68 eV.", "Holes, whose edge lies at H: 0.87 mₑ in the ab plane and 97 along c, with a harmonic mean of 1.30. Their density-of-states mass, with all bands and valleys, is 2.07 mₑ. At the edge's own wavevector, the next band lies 0.12 eV lower. Among the states within 0.1 eV of the edge, that vertical distance falls to about 0.10 eV."]}, "run_times": {"this_property": ["r²SCAN+rVV10 single point with band energies, 3 runs (9 atoms, 144 k-points): from 15 s (bands at 1 k-point) to 24 s (bands at 38 k-points) on 4 vCPUs (AMD EPYC), summing to 59 s.", "r²SCAN+rVV10 single point with band energies, 4 runs (9 atoms, 144 k-points): from 12 s (bands at 66 k-points) to 30 s (bands at 320 k-points) on 16 vCPUs (AMD EPYC), summing to 83 s.", "BoltzTraP2, band interpolation and Boltzmann transport (9 atoms, 3 bands, 247 irreducible k-points): 15 s on 4 vCPUs (Intel Xeon).", "Together these used 27 vCPU-minutes."]}}